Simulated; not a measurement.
{"formula": "CdSeCl", "space_group": "P2/m", "property": "orbital make-up of the electronic states", "method": {"name": "r²SCAN+rVV10, with Löwdin's projections of the states", "program": "our DFT code", "known_error": "In our tests on 61 crystals, our DFT code and VASP agreed within 0.05 eV on a centre and 1 point on a share nine times in ten, but another choice of orbitals often changes a share by 10 to 60% of itself, and typically moves a centre by 0.1 eV, or by 0.3 for an early metal's d and 0.7 for a metal's p."}, "notes": ["Our DFT code projects the states on free atoms' orbitals, made orthogonal by Löwdin's method, and our own script averages over energy, so counts and shares are approximate.", "A shell's centre is the mean energy of the middle 80% of its filled states, over all its element's atoms, and its marks are the means around their 10% and 90% points. Its count includes its share of the bonds, so a formally empty shell has one too.", "In our tests against measurement (in arXiv:1505.05245 and arXiv:2007.11150), r²SCAN put the d states of Zn and Cd 1.6 to 3.2 eV too high.", "Energies are from the valence-band top, and states are counted down to −17 eV. A shell may have gaps between its marks, so its centre is a mean and needn't be a level. Weight in a distant band can pull a mark far out, and the centre too.", "The shares of the highest filled and the lowest empty state are means over any states that are degenerate with them. Those within 0.3 eV can differ, since a flatter band nearby can outweigh that state.", "The rest of the states lies in shells that aren't named, such as most elements' outer s, or in no orbital, as between the atoms. At the lowest empty state it is so large that the named shells are a poor description. Most metals' empty p shells aren't projected on, so their neighbours' counts and shares take in part of that weight.", "These states are calculated without spin–orbit coupling, which would split Se 4p.", "The remaining notes are on the crystal's structure and ground state.", "The gap in r²SCAN+rVV10 is typically 20 to 30% too narrow, by our tests."], "values": {"filled_shells": {"Cd 4d": {"electrons_per_atom": 10.0, "centre_eV": -8.16, "lower_mark_eV": -8.4, "upper_mark_eV": -7.8}, "Se 4p": {"electrons_per_atom": 4.5, "centre_eV": -2.55, "lower_mark_eV": -5.7, "upper_mark_eV": -0.5}, "Cl 3p": {"electrons_per_atom": 5.7, "centre_eV": -3.16, "lower_mark_eV": -5.1, "upper_mark_eV": -2.0}}, "shares_within_0.3_eV_of_the_valence_band_top_percent": {"Se 4p": 85, "Cl 3p": 6, "Cd 4d": 2, "the rest": 7}, "shares_within_0.3_eV_of_the_conduction_band_bottom_percent": {"Se 4p": 58, "Cl 3p": 3, "the rest": 38}, "shares_of_the_highest_filled_state_percent": {"Se 4p": 90, "Cd 4d": 4, "Cl 3p": 3, "the rest": 3}, "shares_of_the_lowest_empty_state_percent": {"Se 4p": 43, "Cl 3p": 2, "the rest": 55}}, "structure": {"cell": {"a": 5.505, "b": 4.226, "c": 7.071, "beta": 98.45}, "sites": [["Cd", "2m", 0.1939, 0, 0.291], ["Se", "2n", 0.2112, 0.5, 0.0699], ["Cl", "2m", 0.2796, 0, 0.6519]], "relaxed_in": "r²SCAN+rVV10", "starting_structure": "a calculated one from the Alexandria database"}, "ground_state": {"method": "r²SCAN+rVV10", "program": "our DFT code", "energy_above_hull_meV_per_atom": 74, "magnetic_order": "none"}, "run_times": {"this_property": ["Our DFT code, r²SCAN+rVV10 single point with density of states (6 atoms, 120 k-points, 1,040-point k-mesh for the density of states): 7 s on 16 vCPUs (AMD EPYC)."]}}